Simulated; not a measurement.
{"formula": "Ni3(SeO3)3·H2O", "space_group": "P-1", "property": "orbital make-up of the electronic states", "method": {"name": "r²SCAN+U (U = 2.4 eV on Ni), with Löwdin's projections of the states", "program": "our DFT code", "known_error": "In our tests on eleven compounds of Cr to Ni, VASP's U, which acts on other orbitals than our DFT code's, gave the d states 1 to 9 points more of the valence edge, in one made the lowest empty state another band's, and moved the d states' centre up by up to 0.4 eV and the anion's p down by up to 0.6 in the five where those were compared, while another choice of orbitals often changes a share by 10 to 60% of itself."}, "notes": ["Our DFT code projects the states on free atoms' orbitals, made orthogonal by Löwdin's method, and our own script averages over energy, so counts and shares are approximate.", "A shell's centre is the mean energy of the middle 80% of its filled states, over all its element's atoms, and its marks are the means around their 10% and 90% points. Its count includes its share of the bonds, so a formally empty shell has one too.", "What a shell has below the lowest energy that is counted, as in the 2s bands of N, O and F, is left out, so its count can be short.", "Energies are from the valence-band top, and states are counted down to −12 eV. A shell may have gaps between its marks, so its centre is a mean and needn't be a level. Weight in a distant band can pull a mark far out, and the centre too.", "The U lowers the filled states of the shell that it acts on and raises the empty ones, so these figures depend on its size.", "The shares of the highest filled and the lowest empty state are means over any states that are degenerate with them. Those within 0.3 eV can differ, since a flatter band nearby can outweigh that state.", "The rest of the states lies in shells that aren't named, such as most elements' outer s, or in no orbital, as between the atoms. Most metals' empty p shells aren't projected on, so their neighbours' counts and shares take in part of that weight.", "These states are calculated without spin–orbit coupling, which would split Se 4p.", "The remaining notes are on the crystal's structure and ground state.", "In our tests on oxides of divalent Mn or Ni, the gap in r²SCAN with a U was mostly too narrow, by up to 1.8 eV.", "r²SCAN+U can choose the wrong magnetic order, or give one to a crystal that really has none."], "caution": "The crystal's structure or ground state is in some doubt; see the notes after the results.", "structure": {"cell": {"a": 8, "b": 8.17, "c": 8.43, "alpha": 69.49, "beta": 62.62, "gamma": 67.87}, "sites": [["Ni", "1a", 0, 0, 0], ["Ni", "1h", 0.5, 0.5, 0.5], ["Ni", "2i", 0.1523, 0.5374, 0.3008], ["Ni", "2i", 0.2103, 0.3669, 0.8898], ["H", "2i", 0.4406, 0.3132, 0.0919], ["H", "2i", 0.4633, 0.6217, 0.8189], ["Se", "2i", 0.0676, 0.7368, 0.7363], ["Se", "2i", 0.2981, 0.1702, 0.5605], ["Se", "2i", 0.3246, 0.8297, 0.2027], ["O", "2i", 0.0373, 0.4462, 0.1701], ["O", "2i", 0.0503, 0.1914, 0.0623], ["O", "2i", 0.096, 0.3276, 0.5252], ["O", "2i", 0.1983, 0.7873, 0.1106], ["O", "2i", 0.2091, 0.0161, 0.7437], ["O", "2i", 0.2925, 0.6049, 0.7399], ["O", "2i", 0.306, 0.6372, 0.3768], ["O", "2i", 0.364, 0.2906, 0.6456], ["O", "2i", 0.4138, 0.3757, 0.1863], ["O", "2i", 0.4445, 0.2244, 0.9523]], "relaxed_in": "r²SCAN+U (U = 2.4 eV on Ni)", "starting_structure": "a measured one from the Crystallography Open Database"}, "values": {"filled_shells": {"Ni 3d": {"electrons_per_atom": 8.2, "centre_eV": -2.6, "lower_mark_eV": -5.2, "upper_mark_eV": -0.9}, "H 1s": {"electrons_per_atom": 0.4, "centre_eV": -7.4, "lower_mark_eV": -8.3, "upper_mark_eV": -4.1}, "Se 4p": {"electrons_per_atom": 2.1, "centre_eV": -5.07, "lower_mark_eV": -6.9, "upper_mark_eV": -1.5}, "O 2p": {"electrons_per_atom": 5.0, "centre_eV": -3.31, "lower_mark_eV": -6.9, "upper_mark_eV": -0.8}}, "shares_within_0.3_eV_of_the_valence_band_top_percent": {"O 2p": 63, "Ni 3d": 21, "Se 4p": 8, "the rest": 9}, "shares_within_0.3_eV_of_the_conduction_band_bottom_percent": {"Ni 3d": 63, "Se 4p": 18, "O 2p": 10, "the rest": 9}, "shares_of_the_highest_filled_state_percent": {"O 2p": 62, "Ni 3d": 21, "Se 4p": 8, "the rest": 9}, "shares_of_the_lowest_empty_state_percent": {"Ni 3d": 61, "Se 4p": 20, "O 2p": 9, "the rest": 9}}, "ground_state": {"method": "r²SCAN+U", "program": "our DFT code", "energy_above_hull_meV_per_atom": 0, "magnetic_order": "antiferromagnetic", "kind_of_order_is_decided_in_this_method": false}, "notes_on_the_results": {"notes": ["The remaining notes are on the crystal's structure and ground state.", "The magnetic order is undecided, since the lowest states are too close to rank with confidence.", "In rougher runs, whose k-points may differ, another magnetic order lies only 1.2 meV per Ni above the one that is given, and has a gap in r²SCAN+U that is about 0.3 eV narrower."]}, "run_times": {"this_property": ["Our DFT code, r²SCAN+U single point with density of states (72 atoms, 3×3×3 k-mesh, 245-point k-mesh for the density of states, spin-polarised): 23 min on 16 vCPUs (AMD EPYC)."]}}